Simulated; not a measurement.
{"material": "amorphous Al₂O₃", "defect": "Yb in place of Al", "method": "These results are calculated by density functional theory, in the hybrid HSE06 unless a key names another functional. The film is modelled by 6 periodic cells, with no surface, which were chosen from 8 for a low energy and a wide gap. First the learned potential PET-MAD-S 1.6 quenched them from the melt at about 60 K/ps, with springs to keep hot anions from pairing. r²SCAN then aged each by keeping whichever of over 100 local disturbances lowered it, and r²SCAN+rVV10 relaxed it to zero stress. Plain r²SCAN then relaxed its atoms once more. Each site is a random Al atom of a cell. The film only relaxes about the defect, and isn't melted or annealed with it, so an impurity that was there during growth may be bonded otherwise. Our plane-wave PAW DFT code relaxed each charge at fixed volume and spin, first in r²SCAN (500 eV) from distorted starts and from the neighbouring charges' structures, and then in HSE06 (450 eV) from the best of those, at the k-point (¼, ¼, ¼), with Γ too for the band edges. Spin–orbit coupling and zero-point motion are left out. Charged cells have Kumagai and Oba's correction, and vertical levels that of Gake et al., both in our own code, with the film's dielectric constants from perturbation theory in r²SCAN, at Γ in one to three of its cells.", "known_error": "In our tests, mostly on vacancies, H and main-group guests in oxides and nitrides, a site's thermodynamic level in HSE06 moved by 0.05 eV in VASP at the same structures (root mean square), by 0.2 in a cell four times as large, and by 0.2 with 60% more starts, which moved a mean of six sites by 0.1. Most hardly moved, and a few by 1 eV or more. Those starts moved HSE06's vertical levels by 0.4 eV, and formation energies in both HSE06 and r²SCAN by 0.2, apart from two sites in Si₃N₄. Where we compared them, HSE06's gaps of such cells lay from about 1.5 eV under measured ones (SiO₂ and AlN) to about 1 over (Nb₂O₅), so whether a level near an edge is in a real film's gap isn't settled.", "check_against_measurements": "In HSE06, eleven vertical levels in amorphous oxides were 0.9 eV from measured absorption, photoemission and detrapping energies (root mean square), which misses our bar of 0.6, though an absorption also has the attraction that these leave out. The error in a change was 1.2 eV, against 2.1 for predicting none. HSE06's thermodynamic levels in two silicate glasses failed against redox potentials in melts: under 80% of pairs were in order, and changes were worse than predicting none. A melt compensates each charge and these cells don't, and the errors follow the defect's charge, by about 1 eV for each unit.", "warnings": ["Where a relaxed state has an unpaired hole on the film's anions, its spin was only tried parallel to the 4f shell's."], "definitions": "A level is the Fermi level at which two relaxed charges are equal in energy, whatever barrier lies between them. A vertical level keeps the atoms of its first charge, and has no attraction between electron and hole. Each method's edges are its own highest filled and lowest empty levels of the same cell with nothing added. They can be tail states, and they and the film's own traps can lie on the miscoordinated atoms that a fast quench leaves. U is the level at which a charge gains an electron less that at which it loses one. It is given only at sites where every carrier is on or beside the defect, and the spin on the Yb changes in both steps with no bond between anions made or broken, so its mean needn't be the difference of the mean levels. A carrier counts as spread if under about half of it lies in a sphere of 15 atoms' volume. So small a cell can't hold a shallow, hydrogen-like state. A state with no unpaired electron is spin-restricted. Each method has its own state of each charge, which is the lowest that it found, except that one with a spread carrier has to be 0.7 eV lower to count, and one with a carrier trapped elsewhere 0.5 eV. Charges that weren't tried can be lower, as the film itself can trap further carriers. A bond is any contact within 0.45 Å of the covalent radii's sum that no third atom bridges at over 80°. Formation energies have the Fermi level at the method's own valence edge, and exchange atoms with fcc Yb and fcc Al. They leave out what the glass itself gained, where undoing the defect shows a gain. If the Yb held all the change, its formal valence would be the charge plus 3. An atom's spin or share is that in its Voronoi cell.", "charges_tried": ["+1", "0", "−1"], "site": "5 of 6", "place_angstrom": [9.42, 7.19, 7.05], "bonds_of_the_Al_that_was_there_in_r2scan": "O at 1.80, O at 1.82, O at 1.83, O at 1.85, O at 2.03 Å", "the_host_cells_atoms_by_number_of_bonds_in_r2scan": {"Al": {"4": 24, "5": 18, "6": 2}, "O": {"2": 4, "3": 58, "4": 4}}, "structure_before_relaxing_made_from_the_r2scan_host": {"lattice_angstrom": [[10.76, 0.053, -0.124], [0.053, 10.451, 0.085], [-0.123, 0.085, 10.452]], "positions_angstrom": {"Al1": [5.57, 2.21, 2.63], "Al2": [6.56, 7.58, 10.44], "Al3": [8.26, 2.24, 7.97], "Al4": [1.29, 0.27, 4.81], "Al5": [3.82, 8.8, 1.04], "Al6": [1.55, 2.89, 6.32], "Al7": [9.18, 9.46, 0.87], "Al8": [4.74, 8.93, 8.48], "Al9": [1.46, 7.59, 5.53], "Al10": [5.71, 5.03, 8.74], "Al11": [4.79, 2.95, 6.31], "Al12": [0.52, 2.79, 3.82], "Al13": [7.01, 4.79, 1.19], "Al14": [5.37, 8.27, 4.06], "Al15": [2.75, 3.85, 2.06], "Al16": [10.48, 10.25, 8.64], "Al17": [10.44, 5.08, 5.86], "Al18": [2.83, 6.94, 2.74], "Al19": [4.54, 10.47, 5.92], "Al20": [7.46, 10.22, 8.78], "Al21": [10.41, 4.63, 1.31], "Al22": [8.62, 9.51, 6.16], "Al23": [3.4, 6.16, 10.21], "Al24": [3.14, 4.82, 4.74], "Al25": [3.12, 3.59, 9.37], "Al26": [5.78, 2.25, 10.0], "Al27": [2.93, 1.21, 8.31], "Al28": [8.92, 5.18, 9.27], "Al29": [6.13, 7.31, 6.44], "Al30": [8.54, 0.95, 3.16], "Al31": [6.01, 5.14, 3.85], "Al32": [3.06, 6.56, 7.48], "Al33": [6.32, 10.14, 1.97], "Al34": [1.05, 0.19, 1.58], "Al35": [1.97, 8.87, 8.66], "Al36": [7.49, 4.44, 6.65], "Al37": [0.41, 7.01, 9.93], "Al38": [7.26, 1.35, 5.45], "Al39": [3.32, 0.72, 3.01], "Al40": [8.61, 3.69, 3.66], "Al41": [7.81, 7.52, 2.64], "Al42": [0.09, 2.44, 9.64], "Al43": [0.0, 8.19, 3.4], "O44": [5.49, 1.46, 5.67], "O45": [1.37, 1.04, 3.14], "O46": [6.76, 8.82, 3.2], "O47": [6.01, 1.39, 1.1], "O48": [0.59, 1.65, 5.54], "O49": [2.71, 6.13, 5.79], "O50": [1.42, 7.17, 3.69], "O51": [3.29, 5.27, 3.04], "O52": [8.05, 2.66, 6.27], "O53": [7.42, 4.56, 4.71], "O54": [8.45, 0.11, 4.7], "O55": [7.04, 1.45, 9.08], "O56": [8.14, 3.91, 8.41], "O57": [0.55, 8.76, 9.71], "O58": [2.18, 8.19, 7.05], "O59": [5.66, 6.67, 4.78], "O60": [8.12, 8.06, 0.96], "O61": [2.06, 6.72, 9.09], "O62": [5.58, 8.93, 0.88], "O63": [3.78, 5.03, 8.49], "O64": [10.69, 9.37, 1.88], "O65": [9.83, 6.63, 8.74], "O66": [9.94, 9.14, 7.24], "O67": [5.09, 0.41, 3.1], "O68": [5.96, 3.98, 10.24], "O69": [1.73, 2.61, 9.02], "O70": [7.2, 2.04, 3.66], "O71": [0.63, 9.15, 4.82], "O72": [3.06, 0.19, 4.79], "O73": [4.6, 7.49, 7.51], "O74": [3.69, 2.42, 2.53], "O75": [8.96, 9.92, 9.63], "O76": [0.31, 1.04, 0.32], "O77": [3.44, 9.02, 9.66], "O78": [9.87, 1.58, 8.32], "O79": [6.56, 5.89, 7.41], "O80": [1.49, 0.12, 8.21], "O81": [6.68, 6.2, 2.35], "O82": [2.82, 10.17, 1.64], "O83": [3.09, 4.43, 0.42], "O84": [3.17, 2.38, 6.88], "O85": [5.46, 9.03, 5.64], "O86": [3.96, 8.22, 3.06], "O87": [7.87, 7.94, 6.38], "O88": [8.11, 0.08, 1.75], "O89": [8.69, 4.37, 1.95], "O90": [10.12, 4.03, 10.1], "O91": [0.2, 6.18, 1.0], "O92": [7.58, 5.92, 10.23], "O93": [5.14, 6.53, 10.01], "O94": [4.21, 10.43, 7.67], "O95": [2.98, 7.2, 1.03], "O96": [8.94, 5.47, 6.64], "O97": [10.19, 4.22, 4.36], "O98": [4.72, 4.14, 5.0], "O99": [0.75, 4.2, 7.04], "O100": [7.59, 0.22, 7.0], "O101": [0.03, 6.78, 6.06], "O102": [9.26, 7.51, 3.5], "O103": [5.93, 3.94, 2.46], "O104": [5.82, 3.59, 7.51], "O105": [4.11, 2.1, 9.4], "O106": [0.99, 3.67, 2.22], "O107": [6.44, 8.82, 8.99], "O108": [2.01, 3.51, 4.68], "O109": [9.7, 2.19, 3.15], "Yb110": [9.42, 7.19, 7.05]}}, "gap_in_hse06_ev": 5.31, "gap_in_r2scan_ev": 4.22, "levels": [{"charges": "+1/0", "above_valence_edge_in_hse06_ev": 0.68, "below_conduction_edge_in_hse06_ev": 4.64, "above_valence_edge_in_r2scan_ev": -0.01, "notes_on_hse06": ["Here the spin changes on the atoms beside the Yb, and hardly on the Yb itself."]}, {"charges": "0/−1", "above_valence_edge_in_hse06_ev": 5.0, "below_conduction_edge_in_hse06_ev": 0.31, "above_valence_edge_in_r2scan_ev": 3.66}], "vertical_levels": [{"from_charge": "+1", "to_charge": "0", "above_valence_edge_in_hse06_ev": 2.53, "below_conduction_edge_in_hse06_ev": 2.78}, {"from_charge": "0", "to_charge": "−1", "above_valence_edge_in_hse06_ev": 6.29, "below_conduction_edge_in_hse06_ev": -0.98, "notes_on_hse06": ["Here it lies within the conduction band."]}, {"from_charge": "−1", "to_charge": "0", "above_valence_edge_in_hse06_ev": 3.61, "below_conduction_edge_in_hse06_ev": 1.7}], "states_in_hse06": [{"charge": "+1", "unpaired_electrons": 2, "carriers": "on or beside the defect", "lowest_of_the_charges_tried_at_fermi_levels": "below 0.68 eV", "formation_energy_in_r2scan_ev": 0.49, "correction_included_in_hse06_ev": 0.46, "bonds_of_the_added_Yb": "O at 2.07, O at 2.10, O at 2.14, O at 2.18, O at 2.25 Å", "atoms_with_most_spin": [{"atom": "Yb110", "spin": 0.98}, {"atom": "O96", "spin": 0.59, "from_the_added_atom_angstrom": 2.2, "bonds": "Al at 1.78, Al at 1.80, Yb at 2.25 Å"}, {"atom": "O56", "spin": 0.36, "from_the_added_atom_angstrom": 3.7, "bonds": "Al at 1.74, Al at 1.81, Al at 2.03 Å"}], "unpaired_electrons_tried_in_either_method": [2], "starts": {"HSE06": 3, "r²SCAN": 9}, "largest_force_ev_per_angstrom": 0.022, "relaxed_positions_of_atoms_that_moved_over_0.15_angstrom": {"Al16": [10.52, 10.35, 8.75], "Al17": [10.55, 4.95, 5.86], "Al21": [10.44, 4.59, 1.45], "Al22": [8.58, 9.67, 6.16], "Al28": [8.95, 5.06, 9.5], "Al36": [7.36, 4.44, 6.55], "Al37": [0.56, 6.92, 10.11], "O56": [8.29, 3.98, 8.3], "O65": [10.02, 6.32, 9.02], "O66": [9.94, 9.43, 7.22], "O69": [1.78, 2.59, 9.16], "O76": [0.29, 0.83, 0.2], "O87": [7.72, 8.16, 6.31], "O90": [10.07, 3.88, 10.29], "O91": [0.34, 6.1, 1.19], "O96": [8.99, 5.2, 6.69], "O100": [7.59, 0.38, 7.03], "O101": [0.06, 6.63, 5.98], "Yb110": [9.43, 7.32, 7.3]}}, {"charge": "0", "unpaired_electrons": 1, "carriers": "on or beside the defect", "lowest_of_the_charges_tried_at_fermi_levels": "above 0.68 eV and below 5.00 eV", "formation_energy_in_r2scan_ev": 0.48, "bonds_of_the_added_Yb": "O at 2.08, O at 2.10, O at 2.12, O at 2.14, O at 2.27, O at 2.89 Å", "atoms_with_most_spin": [{"atom": "Yb110", "spin": 0.98}], "unpaired_electrons_tried_in_either_method": [1], "starts": {"HSE06": 1, "r²SCAN": 10}, "largest_force_ev_per_angstrom": 0.04, "relaxed_positions_of_atoms_that_moved_over_0.15_angstrom": {"Al22": [8.6, 9.67, 6.17], "Al28": [8.91, 5.03, 9.46], "Al37": [0.52, 6.93, 10.09], "O65": [9.95, 6.36, 9.04], "O66": [9.94, 9.4, 7.24], "O76": [0.31, 0.87, 0.23], "O79": [6.72, 6.01, 7.44], "O85": [5.3, 9.03, 5.6], "O87": [7.69, 8.18, 6.26], "O90": [10.1, 3.91, 10.27], "O91": [0.37, 6.12, 1.19], "O96": [9.03, 5.27, 6.56], "O104": [5.85, 3.73, 7.44], "Yb110": [9.34, 7.21, 7.22]}}, {"charge": "−1", "unpaired_electrons": 0, "carriers": "on or beside the defect", "lowest_of_the_charges_tried_at_fermi_levels": "above 5.00 eV", "formation_energy_in_r2scan_ev": 4.14, "correction_included_in_hse06_ev": -0.01, "bonds_of_the_added_Yb": "O at 2.17, O at 2.20, O at 2.25, O at 2.28, O at 2.35 Å", "unpaired_electrons_tried_in_either_method": [0], "starts": {"HSE06": 1, "r²SCAN": 10}, "largest_force_ev_per_angstrom": 0.017, "relaxed_positions_of_atoms_that_moved_over_0.15_angstrom": {"Al10": [6.24, 4.98, 8.88], "Al16": [10.52, 10.39, 8.75], "Al17": [10.51, 4.98, 5.98], "Al22": [8.6, 9.68, 6.2], "Al28": [9.07, 5.02, 9.08], "Al37": [0.59, 7.01, 10.19], "O56": [7.88, 3.82, 8.69], "O65": [9.99, 6.46, 9.22], "O66": [9.98, 9.6, 7.23], "O76": [0.32, 0.89, 0.21], "O79": [6.76, 5.97, 7.39], "O85": [5.26, 9.03, 5.58], "O87": [7.66, 8.24, 6.3], "O91": [0.47, 6.15, 1.28], "O92": [7.49, 5.87, 10.1], "O96": [9.16, 5.06, 7.09], "O99": [0.95, 4.15, 7.05], "O100": [7.56, 0.38, 7.06], "O101": [0.07, 6.61, 5.88], "Yb110": [9.46, 7.38, 7.33]}}]}